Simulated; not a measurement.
{"material": "amorphous Ga₀.₉Hf₀.₁O₁.₁₃N₀.₂₈ on In₂AsP", "family": "amorphous insulators on silicon, germanium and other cubic channels", "design": {"channel": "In2AsP", "host": "Ga", "guest": "Hf", "share": 0.1, "nitrogen": 0.2}, "what": "one periodic stack of amorphous Ga₀.₉Hf₀.₁O₁.₁₃N₀.₂₈ and In₂AsP(001), with two interfaces", "formula": "Ga67Hf7In48As20N23O92P20", "method": "A stack is periodic, with two abrupt interfaces on In₂AsP(001), and has no native oxide, interlayer, hydrogen or fixed charge. Both of the channel's faces end in In. The insulator has just enough extra anions to take the electrons of the faces' cut bonds. The channel is an unstrained, ordered cell of eight atoms, and not a random alloy. The insulator was melted and quenched between the faces by the learned potential PET-MAD, with every mass set to 25 u, under restraints that keep the channel whole, its back bonds free of anions, the anions apart and the film unpolarised. Then r²SCAN relaxed it for up to about eight steps at one k-point, with the channel's inner planes held, and lined up the two sides by the potentials at their atoms. The insulator's edges are medians over 6 cells of the glass alone, which PET-MAD quenched and r²SCAN relaxed. They are from PBE0 with 1/ε∞ of exact exchange, in one snapshot of PET-MAD's zero-point and 300 K vibrations. The channel's edges are HSE06's at r²SCAN's lattice, with the valence edge raised as spin–orbit coupling raises r²SCAN's. The code is our DFT code, but for the channel's lattice and spin–orbit shift and the glass's ε∞, which are VASP's.", "check_against_measurements": {"summary": "This method failed its check, against internal photoemission from one group on 12 channels and photoemission from seven groups on silicon. Between channels, a change in the insulator's conduction edge over the channel's valence edge was 0.68 eV off (root mean square), where 0.5 was allowed and predicting no change gives 0.70. A change of insulator was 0.69 eV off for electrons, against 0.64, and 0.87 for holes, against 0.92. Without silica, both were about twice as far off as predicting no change. Against internal photoemission, the conduction edges of insulators other than silica lay 0.5 eV too low on silicon, on average, and 0.5 eV too high on germanium. Barriers for holes were 0.7 eV too high on average, and Al₂O₃'s and HfO₂'s on silicon 0.9 to 2.3 eV too high. Nine of the alloy channels weren't compared, SiGe among them. The channel's gap, which the barrier for electrons subtracts, is unchecked, as are the density, the permittivity and the bonds.", "properties": {}}, "caveats": ["The potential feels no long-range field, and it sets where the ions near the interface end up, and so the interface's dipole. Melting eight pairs again in r²SCAN moved their mean barriers by up to 0.7 eV, and the standard errors leave that out.", "A stack has a gap if r²SCAN gives it over 0.3 eV at its one k-point. The others are averaged in, and the mean is unsound if they are the majority.", "By our own rule, a cell is partly crystallised if its cations' strongest Bragg peak is over half a perfect crystal's. Glassy ones have 0.15 to 0.4 of it, and some lie between.", "The hybrid's gaps of these glasses can miss those of real films by about 2 eV either way. Silica's is 9.9 eV against a measured 8.9 (Afanas'ev and Stesmans, 2000)."], "this_stack": {"electron_barrier_ev": 1.401, "hole_barrier_ev": 1.782, "r2scan_gap_at_one_k_point_ev": 1.387}, "mean_of_all_stacks": {"electron_barrier_ev": 1.243, "hole_barrier_ev": 1.94, "percent_with_a_gap": 100.0}, "partly_crystallised": false, "strongest_bragg_peak_of_the_cations": 0.15, "mean_atom_of_the_channel_faces": {"bonds_to_insulator_anions": 2.312, "bonds_to_insulator_cations": 0.438, "bonds_along_the_face": 0.0, "share_with_under_four_bonds": 0.062}, "largest_force_left_ev_angstrom": 0.659, "quench_ps": 14.1, "structure_from_learned_potential": {"lattice_angstrom": [[12.012, 0.0, 0.0], [0.0, 12.012, 0.0], [0.0, 0.0, 34.694]], "sites_fractional": [["In", 0.0131, 0.9918, 0.4241], ["In", 0.2388, 0.2006, 0.4433], ["In", 0.0197, 0.4805, 0.4329], ["In", 0.2319, 0.7301, 0.4312], ["In", 0.5057, 0.9553, 0.4229], ["In", 0.8013, 0.2859, 0.4275], ["In", 0.5619, 0.5322, 0.4333], ["In", 0.779, 0.7675, 0.4483], ["P", 0.1499, 0.3577, 0.3937], ["As", 0.3857, 0.1176, 0.3935], ["P", 0.136, 0.8677, 0.3841], ["As", 0.3864, 0.6213, 0.3937], ["P", 0.6477, 0.3876, 0.388], ["As", 0.882, 0.1247, 0.3863], ["P", 0.6546, 0.8599, 0.3868], ["As", 0.8787, 0.6206, 0.3964], ["In", 0.014, 0.2555, 0.3465], ["In", 0.2518, 0.0044, 0.3451], ["In", 0.9997, 0.7436, 0.3471], ["In", 0.2518, 0.5004, 0.3482], ["In", 0.5118, 0.2568, 0.3485], ["In", 0.7469, 0.0026, 0.3444], ["In", 0.5076, 0.751, 0.3468], ["In", 0.7581, 0.5136, 0.3447], ["P", 0.125, 0.125, 0.3029], ["As", 0.375, 0.375, 0.3029], ["P", 0.125, 0.625, 0.3029], ["As", 0.375, 0.875, 0.3029], ["P", 0.625, 0.125, 0.3029], ["As", 0.875, 0.375, 0.3029], ["P", 0.625, 0.625, 0.3029], ["As", 0.875, 0.875, 0.3029], ["In", 0.004, 0.0, 0.2597], ["In", 0.246, 0.25, 0.2597], ["In", 0.004, 0.5, 0.2597], ["In", 0.246, 0.75, 0.2597], ["In", 0.504, 0.0, 0.2597], ["In", 0.746, 0.25, 0.2597], ["In", 0.504, 0.5, 0.2597], ["In", 0.746, 0.75, 0.2597], ["P", 0.125, 0.375, 0.2164], ["As", 0.375, 0.125, 0.2164], ["P", 0.125, 0.875, 0.2164], ["As", 0.375, 0.625, 0.2164], ["P", 0.625, 0.375, 0.2164], ["As", 0.875, 0.125, 0.2164], ["P", 0.625, 0.875, 0.2164], ["As", 0.875, 0.625, 0.2164], ["In", 0.004, 0.25, 0.1731], ["In", 0.246, 0.0, 0.1731], ["In", 0.004, 0.75, 0.1731], ["In", 0.246, 0.5, 0.1731], ["In", 0.504, 0.25, 0.1731], ["In", 0.746, 0.0, 0.1731], ["In", 0.504, 0.75, 0.1731], ["In", 0.746, 0.5, 0.1731], ["P", 0.125, 0.125, 0.1298], ["As", 0.375, 0.375, 0.1298], ["P", 0.125, 0.625, 0.1298], ["As", 0.375, 0.875, 0.1298], ["P", 0.625, 0.125, 0.1298], ["As", 0.875, 0.375, 0.1298], ["P", 0.625, 0.625, 0.1298], ["As", 0.875, 0.875, 0.1298], ["In", 0.0032, 0.9983, 0.0866], ["In", 0.2411, 0.2533, 0.0868], ["In", 0.0035, 0.5005, 0.0834], ["In", 0.2543, 0.7402, 0.087], ["In", 0.5075, 0.9985, 0.0873], ["In", 0.7447, 0.2523, 0.0879], ["In", 0.4926, 0.512, 0.0857], ["In", 0.7463, 0.7532, 0.0875], ["P", 0.1297, 0.3697, 0.0373], ["As", 0.3752, 0.1275, 0.0461], ["P", 0.1278, 0.8635, 0.0474], ["As", 0.3685, 0.6247, 0.0349], ["P", 0.615, 0.3762, 0.0469], ["As", 0.8786, 0.134, 0.0449], ["P", 0.6373, 0.885, 0.0443], ["As", 0.878, 0.6407, 0.0417], ["In", 0.0191, 0.2248, 0.9967], ["In", 0.2451, 0.9969, 0.008], ["In", 0.0375, 0.7372, 0.9973], ["In", 0.243, 0.4724, 0.9837], ["In", 0.4872, 0.2666, 0.002], ["In", 0.7387, 0.0335, 0.9996], ["In", 0.509, 0.7717, 0.0016], ["In", 0.7393, 0.5017, 0.0097], ["Hf", 0.0749, 0.291, 0.7246], ["O", 0.3805, 0.6806, 0.9365], ["O", 0.6501, 0.8373, 0.7983], ["O", 0.1912, 0.4245, 0.9225], ["Ga", 0.6496, 0.2525, 0.645], ["Ga", 0.8493, 0.7814, 0.7257], ["Ga", 0.1097, 0.866, 0.7224], ["N", 0.3296, 0.3976, 0.558], ["O", 0.7257, 0.1621, 0.6815], ["N", 0.0034, 0.0065, 0.9013], ["O", 0.1841, 0.0046, 0.8306], ["O", 0.696, 0.2584, 0.7716], ["Ga", 0.0015, 0.6544, 0.6861], ["O", 0.985, 0.2444, 0.8665], ["O", 0.4075, 0.4597, 0.8845], ["Ga", 0.0065, 0.2049, 0.4922], ["O", 0.7896, 0.1495, 0.8822], ["Ga", 0.408, 0.3739, 0.5096], ["Ga", 0.7975, 0.2843, 0.5855], ["Ga", 0.2469, 0.9892, 0.5942], ["Ga", 0.9256, 0.9834, 0.772], ["O", 0.5733, 0.4296, 0.8142], ["O", 0.3979, 0.6933, 0.5121], ["Ga", 0.2619, 0.5166, 0.5832], ["O", 0.8768, 0.1039, 0.4979], ["Ga", 0.5977, 0.8794, 0.75], ["Ga", 0.8769, 0.663, 0.6086], ["O", 0.9075, 0.2726, 0.7064], ["O", 0.9266, 0.8704, 0.4554], ["N", 0.4225, 0.4083, 0.9634], ["O", 0.6612, 0.9043, 0.6254], ["Ga", 0.7489, 0.5486, 0.7051], ["Ga", 0.3771, 0.1576, 0.6239], ["Ga", 0.3411, 0.8159, 0.7639], ["O", 0.907, 0.2952, 0.6258], ["O", 0.7224, 0.4967, 0.4894], ["O", 0.2982, 0.0362, 0.6431], ["Ga", 0.3585, 0.8354, 0.9295], ["N", 0.5987, 0.1116, 0.5265], ["Ga", 0.2747, 0.4639, 0.8575], ["N", 0.8805, 0.6181, 0.7243], ["N", 0.713, 0.8563, 0.7077], ["Ga", 0.1438, 0.9665, 0.5016], ["Ga", 0.7732, 0.0057, 0.6116], ["O", 0.3382, 0.6461, 0.59], ["O", 0.3476, 0.2285, 0.6716], ["O", 0.5089, 0.7686, 0.6412], ["O", 0.9274, 0.0154, 0.8246], ["Ga", 0.8693, 0.9184, 0.9274], ["O", 0.3339, 0.4516, 0.8068], ["O", 0.3305, 0.1782, 0.7932], ["O", 0.3989, 0.1739, 0.9504], ["Ga", 0.8786, 0.9468, 0.5066], ["O", 0.4769, 0.7694, 0.7422], ["O", 0.3501, 0.8646, 0.5932], ["O", 0.6081, 0.6264, 0.9717], ["Ga", 0.4947, 0.3939, 0.5869], ["N", 0.9798, 0.8088, 0.6938], ["O", 0.5121, 0.6526, 0.8281], ["Ga", 0.4374, 0.6373, 0.6306], ["O", 0.5798, 0.0394, 0.906], ["O", 0.7362, 0.6749, 0.6308], ["Ga", 0.6499, 0.3716, 0.5019], ["Ga", 0.0914, 0.9664, 0.9442], ["O", 0.2164, 0.4752, 0.6297], ["O", 0.2395, 0.7974, 0.7287], ["O", 0.1893, 0.8227, 0.4798], ["N", 0.1009, 0.2071, 0.7774], ["O", 0.7712, 0.9047, 0.8822], ["N", 0.8149, 0.0609, 0.7484], ["O", 0.5419, 0.3473, 0.5392], ["Ga", 0.4642, 0.5372, 0.8013], ["Ga", 0.6337, 0.1556, 0.8756], ["O", 0.7233, 0.4428, 0.7417], ["Ga", 0.596, 0.3807, 0.7629], ["Ga", 0.6786, 0.1037, 0.7726], ["N", 0.09, 0.5939, 0.9652], ["O", 0.7876, 0.4694, 0.6614], ["O", 0.8848, 0.8297, 0.7755], ["Ga", 0.3226, 0.322, 0.7737], ["O", 0.5358, 0.5279, 0.6106], ["Ga", 0.8705, 0.5798, 0.8784], ["O", 0.6131, 0.7526, 0.8977], ["Ga", 0.6981, 0.8451, 0.5466], ["O", 0.8378, 0.6279, 0.9297], ["O", 0.738, 0.8469, 0.9532], ["N", 0.1332, 0.7073, 0.5497], ["O", 0.2474, 0.9463, 0.5397], ["O", 0.4991, 0.2546, 0.61], ["O", 0.4967, 0.5202, 0.7505], ["O", 0.628, 0.6382, 0.6935], ["O", 0.1036, 0.9369, 0.6067], ["Ga", 0.7938, 0.0235, 0.8497], ["O", 0.1573, 0.3696, 0.8495], ["O", 0.6658, 0.0807, 0.8275], ["Ga", 0.4969, 0.0554, 0.9521], ["Ga", 0.2333, 0.2583, 0.5455], ["Ga", 0.5634, 0.4145, 0.8661], ["O", 0.205, 0.6037, 0.8676], ["N", 0.8062, 0.6609, 0.8406], ["Ga", 0.1477, 0.691, 0.8254], ["Ga", 0.4345, 0.2998, 0.9218], ["N", 0.1085, 0.091, 0.4674], ["Hf", 0.2954, 0.7724, 0.5468], ["Ga", 0.6241, 0.8972, 0.9172], ["O", 0.784, 0.2953, 0.534], ["Ga", 0.8786, 0.18, 0.6643], ["O", 0.2784, 0.1517, 0.5808], ["O", 0.364, 0.893, 0.8822], ["Ga", 0.9373, 0.4295, 0.653], ["Ga", 0.9442, 0.5206, 0.9531], ["O", 0.5828, 0.3451, 0.6802], ["Ga", 0.4167, 0.0721, 0.7647], ["O", 0.2326, 0.9017, 0.9548], ["Ga", 0.0497, 0.8329, 0.5727], ["O", 0.2746, 0.7647, 0.8117], ["Ga", 0.58, 0.1391, 0.5781], ["O", 0.5493, 0.8828, 0.5544], ["Ga", 0.7374, 0.1623, 0.5098], ["O", 0.654, 0.7023, 0.5336], ["Ga", 0.0498, 0.9584, 0.8523], ["Ga", 0.5326, 0.9845, 0.5127], ["O", 0.9504, 0.3231, 0.4597], ["Hf", 0.6483, 0.7321, 0.8398], ["O", 0.843, 0.0553, 0.9518], ["Ga", 0.6584, 0.78, 0.661], ["Ga", 0.7067, 0.6978, 0.9382], ["O", 0.0588, 0.4216, 0.6857], ["O", 0.7378, 0.8864, 0.4947], ["O", 0.6141, 0.5225, 0.8993], ["Ga", 0.0043, 0.9203, 0.6516], ["Ga", 0.5009, 0.8959, 0.607], ["O", 0.141, 0.6194, 0.701], ["O", 0.8031, 0.9443, 0.5628], ["Ga", 0.3031, 0.9047, 0.8368], ["Ga", 0.9575, 0.5399, 0.7649], ["Ga", 0.0621, 0.3491, 0.8994], ["O", 0.6853, 0.2513, 0.4693], ["Hf", 0.4811, 0.5527, 0.9331], ["O", 0.3838, 0.9398, 0.7931], ["Ga", 0.2221, 0.0794, 0.6861], ["Ga", 0.1264, 0.5692, 0.9119], ["Hf", 0.0369, 0.3043, 0.8164], ["O", 0.4639, 0.3023, 0.7492], ["O", 0.9403, 0.7981, 0.6079], ["O", 0.9732, 0.579, 0.6388], ["Ga", 0.7688, 0.0116, 0.6992], ["N", 0.5459, 0.275, 0.8862], ["O", 0.3849, 0.5828, 0.6787], ["N", 0.4809, 0.8906, 0.4766], ["O", 0.2339, 0.3771, 0.7322], ["N", 0.9481, 0.3868, 0.7734], ["O", 0.1196, 0.967, 0.6833], ["O", 0.8099, 0.5578, 0.5751], ["O", 0.8619, 0.423, 0.9794], ["O", 0.1112, 0.0779, 0.9814], ["O", 0.5963, 0.1271, 0.9853], ["Ga", 0.6973, 0.5232, 0.618], ["N", 0.558, 0.0348, 0.7469], ["Ga", 0.821, 0.3196, 0.7483], ["O", 0.2816, 0.0554, 0.7355], ["O", 0.0867, 0.2577, 0.5328], ["O", 0.503, 0.4211, 0.4731], ["Ga", 0.5317, 0.745, 0.4952], ["Hf", 0.0447, 0.7307, 0.499], ["O", 0.4885, 0.0504, 0.6076], ["Ga", 0.4895, 0.6337, 0.7156], ["N", 0.8791, 0.022, 0.6538], ["O", 0.1165, 0.1887, 0.6859], ["O", 0.0756, 0.964, 0.7634], ["O", 0.1051, 0.6219, 0.4574], ["N", 0.0323, 0.6269, 0.7987], ["Ga", 0.9236, 0.1479, 0.9096], ["Ga", 0.769, 0.5982, 0.5243], ["O", 0.883, 0.678, 0.5011], ["O", 0.6815, 0.3727, 0.6054], ["Hf", 0.2228, 0.4943, 0.6852], ["Ga", 0.9266, 0.7342, 0.8149], ["Ga", 0.4584, 0.287, 0.697], ["O", 0.9869, 0.8514, 0.956], ["N", 0.9845, 0.493, 0.8985], ["O", 0.3095, 0.2598, 0.4956], ["N", 0.4881, 0.8947, 0.9556], ["O", 0.0002, 0.2565, 0.9386], ["N", 0.0155, 0.8961, 0.524], ["O", 0.044, 0.8025, 0.8463], ["Ga", 0.1851, 0.0775, 0.7798], ["O", 0.6147, 0.6849, 0.4547], ["N", 0.7183, 0.1555, 0.6034]]}, "structure_after_r2scan": {"lattice_angstrom": [[12.012, 0.0, 0.0], [0.0, 12.012, 0.0], [0.0, 0.0, 34.694]], "sites_fractional": [["In", 0.0065, 0.9706, 0.424], ["In", 0.2192, 0.1923, 0.4435], ["In", 0.0101, 0.4729, 0.4328], ["In", 0.2501, 0.7133, 0.4437], ["In", 0.5006, 0.9623, 0.4219], ["In", 0.7817, 0.2775, 0.4276], ["In", 0.5524, 0.5199, 0.4347], ["In", 0.768, 0.762, 0.448], ["P", 0.1407, 0.3519, 0.3934], ["As", 0.3743, 0.1182, 0.3937], ["P", 0.1456, 0.8558, 0.3874], ["As", 0.3826, 0.6144, 0.394], ["P", 0.6403, 0.3831, 0.387], ["As", 0.875, 0.1143, 0.3888], ["P", 0.6496, 0.8599, 0.3876], ["As", 0.8741, 0.6161, 0.3961], ["In", 0.0052, 0.2472, 0.3475], ["In", 0.2454, 0.9977, 0.3461], ["In", 0.0023, 0.7434, 0.349], ["In", 0.2468, 0.4967, 0.3488], ["In", 0.5053, 0.2518, 0.3488], ["In", 0.7441, 0.9996, 0.3443], ["In", 0.5036, 0.7472, 0.3478], ["In", 0.7554, 0.5099, 0.3449], ["P", 0.125, 0.125, 0.3029], ["As", 0.375, 0.375, 0.3029], ["P", 0.125, 0.625, 0.3029], ["As", 0.375, 0.875, 0.3029], ["P", 0.625, 0.125, 0.3029], ["As", 0.875, 0.375, 0.3029], ["P", 0.625, 0.625, 0.3029], ["As", 0.875, 0.875, 0.3029], ["In", 0.004, 0.0, 0.2597], ["In", 0.246, 0.25, 0.2597], ["In", 0.004, 0.5, 0.2597], ["In", 0.246, 0.75, 0.2597], ["In", 0.504, 0.0, 0.2597], ["In", 0.746, 0.25, 0.2597], ["In", 0.504, 0.5, 0.2597], ["In", 0.746, 0.75, 0.2597], ["P", 0.125, 0.375, 0.2164], ["As", 0.375, 0.125, 0.2164], ["P", 0.125, 0.875, 0.2164], ["As", 0.375, 0.625, 0.2164], ["P", 0.625, 0.375, 0.2164], ["As", 0.875, 0.125, 0.2164], ["P", 0.625, 0.875, 0.2164], ["As", 0.875, 0.625, 0.2164], ["In", 0.004, 0.25, 0.1731], ["In", 0.246, 0.0, 0.1731], ["In", 0.004, 0.75, 0.1731], ["In", 0.246, 0.5, 0.1731], ["In", 0.504, 0.25, 0.1731], ["In", 0.746, 0.0, 0.1731], ["In", 0.504, 0.75, 0.1731], ["In", 0.746, 0.5, 0.1731], ["P", 0.125, 0.125, 0.1298], ["As", 0.375, 0.375, 0.1298], ["P", 0.125, 0.625, 0.1298], ["As", 0.375, 0.875, 0.1298], ["P", 0.625, 0.125, 0.1298], ["As", 0.875, 0.375, 0.1298], ["P", 0.625, 0.625, 0.1298], ["As", 0.875, 0.875, 0.1298], ["In", 0.0018, 0.9992, 0.0862], ["In", 0.2407, 0.2525, 0.0864], ["In", 0.007, 0.4991, 0.084], ["In", 0.2539, 0.7404, 0.0864], ["In", 0.5049, 0.9998, 0.0866], ["In", 0.7446, 0.2492, 0.0883], ["In", 0.4921, 0.5125, 0.0848], ["In", 0.7433, 0.7546, 0.0872], ["P", 0.1258, 0.3672, 0.0375], ["As", 0.371, 0.1266, 0.0445], ["P", 0.1252, 0.8634, 0.047], ["As", 0.3635, 0.6226, 0.034], ["P", 0.6091, 0.3675, 0.0467], ["As", 0.8721, 0.1297, 0.0441], ["P", 0.6305, 0.8826, 0.0429], ["As", 0.8787, 0.6388, 0.0427], ["In", 0.0038, 0.2324, 0.9959], ["In", 0.2363, 0.9995, 0.0059], ["In", 0.0355, 0.7356, 0.9969], ["In", 0.2373, 0.4661, 0.9827], ["In", 0.478, 0.2656, 0.9983], ["In", 0.7255, 0.0341, 0.9994], ["In", 0.4987, 0.7714, 0.9997], ["In", 0.7601, 0.4758, 0.0177], ["Hf", 0.046, 0.2839, 0.7239], ["O", 0.3545, 0.6722, 0.9325], ["O", 0.6187, 0.7937, 0.7988], ["O", 0.1722, 0.4135, 0.9257], ["Ga", 0.629, 0.2149, 0.6533], ["Ga", 0.8244, 0.7594, 0.7263], ["Ga", 0.084, 0.8417, 0.7215], ["N", 0.2588, 0.4147, 0.5464], ["O", 0.7199, 0.1386, 0.6857], ["N", 0.9866, 0.9961, 0.9014], ["O", 0.1586, 0.9835, 0.8297], ["O", 0.6696, 0.2342, 0.7674], ["Ga", 0.9764, 0.6311, 0.6868], ["O", 0.9636, 0.2331, 0.8643], ["O", 0.3823, 0.433, 0.8826], ["Ga", 0.9782, 0.1933, 0.4899], ["O", 0.7731, 0.1412, 0.8807], ["Ga", 0.3665, 0.3833, 0.5087], ["Ga", 0.7624, 0.2664, 0.5879], ["Ga", 0.2252, 0.992, 0.5939], ["Ga", 0.9077, 0.959, 0.7728], ["O", 0.5357, 0.401, 0.8077], ["O", 0.3642, 0.696, 0.4985], ["Ga", 0.2122, 0.5428, 0.5718], ["O", 0.848, 0.0964, 0.5008], ["Ga", 0.5725, 0.8503, 0.7513], ["Ga", 0.8578, 0.6508, 0.6092], ["O", 0.8755, 0.2854, 0.7011], ["O", 0.9353, 0.8291, 0.4512], ["N", 0.4127, 0.4077, 0.9612], ["O", 0.6254, 0.9007, 0.6295], ["Ga", 0.7193, 0.5324, 0.706], ["Ga", 0.3219, 0.1893, 0.6196], ["Ga", 0.3119, 0.7859, 0.7623], ["O", 0.8768, 0.2704, 0.6249], ["O", 0.6847, 0.4871, 0.4885], ["O", 0.2541, 0.0676, 0.6423], ["Ga", 0.342, 0.8301, 0.9272], ["N", 0.5664, 0.107, 0.5283], ["Ga", 0.2544, 0.4509, 0.8542], ["N", 0.8528, 0.5976, 0.7252], ["N", 0.6894, 0.8358, 0.7091], ["Ga", 0.1218, 0.9641, 0.5031], ["Ga", 0.7405, 0.9949, 0.6153], ["O", 0.3345, 0.643, 0.5796], ["O", 0.2944, 0.2907, 0.6611], ["O", 0.4806, 0.7572, 0.6405], ["O", 0.9104, 0.9979, 0.8245], ["Ga", 0.8547, 0.9118, 0.9285], ["O", 0.2967, 0.4232, 0.803], ["O", 0.3123, 0.1452, 0.7948], ["O", 0.3862, 0.1716, 0.9478], ["Ga", 0.8558, 0.9487, 0.519], ["O", 0.4475, 0.7451, 0.7399], ["O", 0.3165, 0.8585, 0.595], ["O", 0.5767, 0.6293, 0.966], ["Ga", 0.5087, 0.3861, 0.5899], ["N", 0.9538, 0.7864, 0.6937], ["O", 0.4686, 0.6177, 0.8225], ["Ga", 0.4072, 0.6288, 0.6257], ["O", 0.5628, 0.0326, 0.9036], ["O", 0.7191, 0.6725, 0.632], ["Ga", 0.608, 0.3607, 0.5], ["Ga", 0.0759, 0.9664, 0.9449], ["O", 0.1813, 0.5124, 0.622], ["O", 0.2045, 0.7596, 0.7295], ["O", 0.1707, 0.8201, 0.4824], ["N", 0.1038, 0.2087, 0.7786], ["O", 0.7584, 0.9003, 0.8839], ["N", 0.7987, 0.0388, 0.7495], ["O", 0.5013, 0.3635, 0.5386], ["Ga", 0.4259, 0.5054, 0.7927], ["Ga", 0.618, 0.1493, 0.8739], ["O", 0.6881, 0.4242, 0.7412], ["Ga", 0.5611, 0.3457, 0.7573], ["Ga", 0.6587, 0.0794, 0.7714], ["N", 0.0789, 0.5915, 0.9648], ["O", 0.7567, 0.4567, 0.6614], ["O", 0.8682, 0.8056, 0.776], ["Ga", 0.2735, 0.2849, 0.7729], ["O", 0.519, 0.5254, 0.6118], ["Ga", 0.8485, 0.5607, 0.8802], ["O", 0.594, 0.7465, 0.8951], ["Ga", 0.6658, 0.8376, 0.5438], ["O", 0.8102, 0.6021, 0.9321], ["O", 0.7212, 0.8368, 0.9522], ["N", 0.1228, 0.6943, 0.5486], ["O", 0.2323, 0.9472, 0.5392], ["O", 0.4594, 0.2505, 0.606], ["O", 0.456, 0.4891, 0.7417], ["O", 0.6007, 0.622, 0.6924], ["O", 0.0815, 0.934, 0.604], ["Ga", 0.777, 0.0135, 0.8492], ["O", 0.1351, 0.3576, 0.8526], ["O", 0.6487, 0.0668, 0.8266], ["Ga", 0.4822, 0.0503, 0.9498], ["Ga", 0.1894, 0.2709, 0.5412], ["Ga", 0.5358, 0.4041, 0.86], ["O", 0.1867, 0.5883, 0.8667], ["N", 0.7776, 0.6369, 0.8424], ["Ga", 0.1204, 0.6721, 0.8254], ["Ga", 0.4175, 0.2986, 0.9187], ["N", 0.0851, 0.0822, 0.4671], ["Hf", 0.2779, 0.7732, 0.5435], ["Ga", 0.6129, 0.8912, 0.9135], ["O", 0.7445, 0.2839, 0.5367], ["Ga", 0.8811, 0.1561, 0.667], ["O", 0.2379, 0.1619, 0.5763], ["O", 0.3479, 0.8776, 0.8785], ["Ga", 0.9042, 0.4021, 0.6542], ["Ga", 0.936, 0.5136, 0.9548], ["O", 0.5469, 0.3055, 0.6824], ["Ga", 0.3945, 0.0514, 0.7618], ["O", 0.2186, 0.901, 0.9531], ["Ga", 0.0407, 0.8186, 0.5723], ["O", 0.2463, 0.745, 0.8111], ["Ga", 0.538, 0.1291, 0.5803], ["O", 0.5175, 0.8744, 0.5545], ["Ga", 0.7053, 0.1555, 0.5103], ["O", 0.6251, 0.6957, 0.5291], ["Ga", 0.0279, 0.9382, 0.8534], ["Ga", 0.4961, 0.9815, 0.5142], ["O", 0.9304, 0.3153, 0.4577], ["Hf", 0.6091, 0.6867, 0.8402], ["O", 0.8267, 0.0504, 0.9514], ["Ga", 0.6291, 0.7678, 0.6617], ["Ga", 0.6891, 0.6916, 0.9368], ["O", 0.0482, 0.3778, 0.6737], ["O", 0.7329, 0.8783, 0.4956], ["O", 0.5812, 0.5308, 0.8867], ["Ga", 0.9807, 0.894, 0.649], ["Ga", 0.4684, 0.8895, 0.6085], ["O", 0.1033, 0.5699, 0.7048], ["O", 0.7705, 0.9308, 0.5664], ["Ga", 0.2796, 0.886, 0.8341], ["Ga", 0.9378, 0.5227, 0.7638], ["Ga", 0.0449, 0.3394, 0.8999], ["O", 0.6597, 0.2423, 0.4686], ["Hf", 0.4636, 0.5531, 0.9292], ["O", 0.3455, 0.9189, 0.7871], ["Ga", 0.172, 0.0587, 0.6859], ["Ga", 0.1135, 0.5579, 0.9122], ["Hf", 0.0195, 0.2977, 0.8168], ["O", 0.4219, 0.2722, 0.7464], ["O", 0.9325, 0.7805, 0.6079], ["O", 0.941, 0.5564, 0.6404], ["Ga", 0.753, 0.9872, 0.7005], ["N", 0.5404, 0.2733, 0.8869], ["O", 0.3551, 0.5686, 0.6729], ["N", 0.4679, 0.89, 0.4744], ["O", 0.2054, 0.3521, 0.728], ["N", 0.9296, 0.3651, 0.7693], ["O", 0.1097, 0.9249, 0.6781], ["O", 0.7818, 0.5566, 0.5742], ["O", 0.8808, 0.4027, 0.9847], ["O", 0.0983, 0.0784, 0.9816], ["O", 0.5822, 0.1219, 0.9832], ["Ga", 0.6774, 0.5219, 0.619], ["N", 0.537, 0.0063, 0.7481], ["Ga", 0.7919, 0.307, 0.7462], ["O", 0.2538, 0.0582, 0.7311], ["O", 0.0437, 0.2479, 0.5318], ["O", 0.4699, 0.4071, 0.4699], ["Ga", 0.5108, 0.7401, 0.4889], ["Hf", 0.018, 0.7263, 0.493], ["O", 0.4398, 0.0413, 0.606], ["Ga", 0.4575, 0.6131, 0.7107], ["N", 0.8582, 0.999, 0.6537], ["O", 0.0405, 0.1468, 0.6913], ["O", 0.0566, 0.954, 0.7592], ["O", 0.0989, 0.6121, 0.4589], ["N", 0.0032, 0.5961, 0.8035], ["Ga", 0.9064, 0.1373, 0.9081], ["Ga", 0.7415, 0.5884, 0.5226], ["O", 0.8616, 0.6611, 0.4997], ["O", 0.6571, 0.3688, 0.6051], ["Hf", 0.1953, 0.4691, 0.6748], ["Ga", 0.897, 0.7096, 0.8167], ["Ga", 0.4035, 0.298, 0.6954], ["O", 0.9724, 0.8512, 0.9587], ["N", 0.9683, 0.4825, 0.9004], ["O", 0.2821, 0.2535, 0.4945], ["N", 0.4715, 0.8896, 0.9534], ["O", 0.9872, 0.2425, 0.9367], ["N", 0.9947, 0.8864, 0.5249], ["O", 0.0169, 0.7823, 0.8467], ["Ga", 0.1673, 0.0625, 0.7801], ["O", 0.6007, 0.6815, 0.4506], ["N", 0.6763, 0.1415, 0.6072]]}, "definitions": "The barrier for holes is the channel's valence edge less the insulator's, and that for electrons is the insulator's conduction edge less the channel's. By our own rule, the glass's valence edge passes over one filled level for every 20 anions, which in oxides usually puts it 0.2 to 0.7 eV under the highest, and with nitrogen can put it further. Its conduction edge passes over up to as many empty levels that are spread over fewer than ten atoms.", "run_times": ["r²SCAN and HSE06 on the channel's crystal in our DFT code (8 atoms): 118 s on 16 vCPUs (AMD EPYC).", "melt, quench and vibrations of the glass with PET-MAD, 6 runs (123 atoms): 2,699 to 3,093 s each on 4 vCPUs (AMD EPYC).", "r²SCAN relaxation of the glass in our DFT code, 6 runs (123 atoms): 178 to 800 s each on 16 vCPUs (AMD EPYC, Intel Xeon).", "levels of the glass in our DFT code, once with HSE06 and twice with dielectric-dependent PBE0, 6 runs (123 atoms): 485 to 1,873 s each on 16 vCPUs (AMD EPYC, Intel Xeon).", "melt and quench of the insulator on the channel with PET-MAD, 10 runs (277 atoms): 645 to 2,672 s each on 16 vCPUs (AMD EPYC, Intel Xeon).", "r²SCAN relaxation of the stack in our DFT code, 10 runs (277 atoms): 356 to 872 s each on 16 vCPUs (Intel Xeon)."]}